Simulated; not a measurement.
{"formula": "CdAl4As4Se", "space_group": "R3m", "property": "point defect", "of": {"defect": "As on Se's site"}, "method": {"name": "DD-RSH-CAM supercell at one k-point, with the atoms held where r²SCAN left them after a search in PBEsol, and corrected for its size", "program": "VASP 6.6.1, with our DFT code for the band gap and the permittivities, and pydefect 0.10.1 for the correction", "known_error": "This sort of defect wasn't checked systematically, but donors' levels deeper than 0.1 eV were 0.4 eV from measured ones on average, and anion vacancies' 0.2 eV."}, "notes": ["Charges from +1 to −1 were calculated, in a supercell of 70 atoms whose images lie 10.7 Å apart. There, at one mean-value k-point, away from Γ, VASP relaxed nine defect structures with PBEsol, and then, with r²SCAN, the best at each charge that the defect held. A relaxation stops, often at its first step in the second functional, once it is predicted to gain under 4 meV more in the first or 8 meV in the second, and that gain is counted. One that runs out of steps may have up to 50 meV left. The size correction (after Kumagai and Oba) uses a static permittivity of 10.2 to 10.5 by axis.", "Only the nearest neighbours are listed, so longer bonds may be left out.", "The remaining notes are on the crystal's structure and ground state.", "The gap in r²SCAN is typically 20 to 30% too narrow, by our tests."], "structure": {"cell": {"a": 4.05, "c": 50.354}, "sites": [["Cd", "3a", 0, 0, 0], ["Al", "3a", 0, 0, 0.1964], ["Al", "3a", 0, 0, 0.4], ["Al", "3a", 0, 0, 0.5944], ["Al", "3a", 0, 0, 0.7982], ["As", "3a", 0, 0, 0.0512], ["As", "3a", 0, 0, 0.2455], ["As", "3a", 0, 0, 0.4491], ["As", "3a", 0, 0, 0.8473], ["Se", "3a", 0, 0, 0.642]], "relaxed_in": "r²SCAN", "starting_structure": "a calculated one, made by putting other elements into a structure from the Materials Project or the Crystallography Open Database and relaxing it with the learned potential PET-OMat"}, "values": {"host_band_gap_eV": 2.42, "stable_charges": [0, -1], "further_charges_may_be_stable": true, "transition_levels": [{"charges": "0/-1", "above_valence_band_eV": 0.75, "below_conduction_band_eV": 1.67}]}, "ground_state": {"method": "r²SCAN", "program": "our DFT code", "energy_above_hull_meV_per_atom": 11, "magnetic_order": "none"}, "notes_on_the_results": {"notes": ["VASP then ran DD-RSH-CAM on three of the defect's structures and on the perfect cell, with the atoms held. Those are the states that were stable in r²SCAN or might become so, and the hybrid hasn't tested any other charge. The valence-band top is the perfect cell's highest level, moved by r²SCAN's step from its k-point to the true top, and the gap of 2.4 eV is DD-RSH-CAM's by our DFT code. DD-RSH-CAM's share of exact exchange falls from 100% at short range to 13% at long range, which is the inverse of the crystal's electronic permittivity, and is half way between at 0.4 Å.", "As the Fermi level rises through the gap, the defect's charge goes from 0 to −1. (0/−1) lies 0.75 eV above the valence-band top and 1.67 eV below the conduction-band bottom. No positive state was found to be stable in the gap (but no starting structure put a second hole into the first one's distortion).", "Counting from the valence-band top, the study from r²SCAN's energies, in HSE06's gap of 2.2 eV, has (0/−1) at 0.72 eV. That puts (0/−1) 1.52 eV below HSE06's conduction-band bottom. That study's energy at a charge of 0 isn't plain r²SCAN's, whose self-interaction tends to spread a carrier. The trapped hole's energy is taken from its orbital, as calculated in the same structure without that carrier.", "At a charge of −1, it has 1 Al at 2.36 Å and 3 Cd at 2.54 Å, where Se had 1 Al at 2.40 Å and 3 Cd at 2.65 Å. At a charge of 0, with one unpaired electron and 46% of the atoms' spin on one As, it has 1 Al at 2.40 Å and 3 Cd at 2.57 to 2.63 Å, where Se had 1 Al at 2.40 Å and 3 Cd at 2.65 Å.", "With self-interaction taken out, the study in r²SCAN traps a hole 0.72 eV from the valence-band top, at a charge of 0. Methods can differ by half an eV or more on such a carrier, even on one structure."]}, "run_times": {"this_property": ["Our DFT code, r²SCAN DFPT permittivity and Born charges with their ground state (10 atoms, 100 k-points, 675-point k-mesh for the density and further k-points of its own for the field's response): 51 s on 16 vCPUs (AMD EPYC).", "Our DFT code, RPA@r²SCAN dielectric matrix at one q-point with its ground state (10 atoms, 4 k-points, 995 empty bands, 150 eV screening cutoff): 23 s on 16 vCPUs (AMD EPYC).", "Our DFT code, DD-RSH-CAM single point (10 atoms, 49 k-points): 43 s on 16 vCPUs (AMD EPYC).", "Our DFT code, DD-RSH-CAM's screened stand-in single point with band energies (10 atoms, 49 k-points, bands at 1 k-point): 65 s on 16 vCPUs (AMD EPYC).", "Our DFT code, r²SCAN single point (10 atoms, 49 k-points): 10 s on 4 vCPUs (AMD EPYC).", "Our DFT code, HSE06 single point with band energies (10 atoms, 49 k-points, bands at 1 k-point): 46 s on 16 vCPUs (AMD EPYC).", "Our DFT code, r²SCAN single point with band energies (10 atoms, 100 k-points, bands at 4 k-points): 12 s on 4 vCPUs (AMD EPYC).", "Our DFT code, r²SCAN DFPT Γ-point phonons, permittivity and Born charges with their ground state (10 atoms, 100 k-points, 675-point k-mesh for the density and further k-points of its own for the field's response): 54 s on 16 vCPUs (AMD EPYC).", "pydefect, finite-size charge corrections, 14 runs: 2 to 3 s each on 4 vCPUs, summing to 36 s.", "Its runs, timed or not, include those on the perfect crystal, and the semilocal search for the defect's structures."]}}